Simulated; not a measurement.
{"material": "amorphous Hf₀.₆Si₀.₄O₁.₄₅N₀.₃₆ on InAlAs₂", "family": "amorphous insulators on silicon, germanium and other cubic channels", "design": {"channel": "InAlAs2", "host": "Hf", "guest": "Si", "share": 0.4, "nitrogen": 0.2}, "what": "one cell of amorphous Hf₀.₆Si₀.₄O₁.₄₅N₀.₃₆", "formula": "Hf23N14O55Si15", "method": "Quenched from the melt with the learned potential PET-MAD, which also gave the vibrations, and relaxed with its cell in r²SCAN (our DFT code). The gap with vibrations is from one snapshot, so its difference from the gap at rest is noisy. A gap is at Γ. It passes over one filled level for every 20 anions, and up to as many empty ones that are spread over fewer than ten atoms. The optical permittivity is from r²SCAN in VASP.", "check_against_measurements": {"summary": "This method failed its check, against internal photoemission from one group on 12 channels and photoemission from seven groups on silicon. Between channels, a change in the insulator's conduction edge over the channel's valence edge was 0.68 eV off (root mean square), where 0.5 was allowed and predicting no change gives 0.70. A change of insulator was 0.69 eV off for electrons, against 0.64, and 0.87 for holes, against 0.92. Without silica, both were about twice as far off as predicting no change. Against internal photoemission, the conduction edges of insulators other than silica lay 0.5 eV too low on silicon, on average, and 0.5 eV too high on germanium. Barriers for holes were 0.7 eV too high on average, and Al₂O₃'s and HfO₂'s on silicon 0.9 to 2.3 eV too high. Nine of the alloy channels weren't compared, SiGe among them. The channel's gap, which the barrier for electrons subtracts, is unchecked, as are the density, the permittivity and the bonds.", "properties": {}}, "caveats": ["By our own rule, a cell is partly crystallised if its cations' strongest Bragg peak is over half a perfect crystal's. Glassy ones have 0.15 to 0.4 of it, and some lie between.", "The hybrid's gaps of these glasses can miss those of real films by about 2 eV either way. Silica's is 9.9 eV against a measured 8.9 (Afanas'ev and Stesmans, 2000)."], "quench_ps": 14.1, "partly_crystallised": false, "density_g_cm3": 6.235, "optical_permittivity_zz": 3.623, "gap_ev": {"r2scan": 3.942, "hse06": 4.881, "dielectric_dependent_pbe0": 5.859, "dielectric_dependent_pbe0_with_vibrations": 5.713}, "cations": {"Hf": {"anions_around": 5.87, "median_bond_angstrom": 2.104}, "Si": {"anions_around": 3.933, "median_bond_angstrom": 1.649}}, "largest_force_left_ev_angstrom": 0.048, "structure_from_learned_potential": {"lattice_angstrom": [[11.42, 0.0, 0.0], [0.0, 11.42, 0.0], [0.0, 0.0, 11.42]], "sites_fractional": [["O", 0.2403, 0.9873, 0.5912], ["O", 0.5594, 0.4005, 0.4517], ["O", 0.8564, 0.5377, 0.1607], ["O", 0.3181, 0.9187, 0.9687], ["N", 0.2801, 0.6962, 0.1789], ["O", 0.0811, 0.8092, 0.2164], ["Si", 0.1619, 0.704, 0.2611], ["Si", 0.797, 0.5291, 0.6994], ["Hf", 0.3169, 0.6276, 0.4986], ["O", 0.8895, 0.5434, 0.4114], ["Hf", 0.3854, 0.3018, 0.3916], ["O", 0.8018, 0.8203, 0.9474], ["N", 0.9662, 0.0107, 0.2175], ["Si", 0.0196, 0.0507, 0.0874], ["Si", 0.2746, 0.2127, 0.8712], ["O", 0.6949, 0.2409, 0.5468], ["Hf", 0.8285, 0.4597, 0.9446], ["O", 0.6969, 0.6704, 0.0818], ["O", 0.3824, 0.5775, 0.0245], ["O", 0.3555, 0.3241, 0.8352], ["Hf", 0.6398, 0.0821, 0.4965], ["Hf", 0.5668, 0.8171, 0.313], ["Hf", 0.3644, 0.7554, 0.0376], ["O", 0.5002, 0.7859, 0.1448], ["N", 0.2785, 0.2789, 0.5547], ["N", 0.1627, 0.0194, 0.1205], ["Hf", 0.1381, 0.1348, 0.6071], ["O", 0.4417, 0.6194, 0.6177], ["O", 0.1104, 0.5713, 0.2471], ["N", 0.5134, 0.329, 0.6731], ["Hf", 0.8298, 0.7644, 0.7902], ["O", 0.5626, 0.2668, 0.8879], ["O", 0.4864, 0.2401, 0.2669], ["O", 0.7856, 0.0287, 0.5811], ["Si", 0.3029, 0.0296, 0.0608], ["N", 0.2189, 0.764, 0.6348], ["Hf", 0.561, 0.5568, 0.0187], ["N", 0.9815, 0.1252, 0.7302], ["O", 0.1049, 0.3992, 0.4422], ["Hf", 0.8084, 0.9432, 0.2858], ["N", 0.9521, 0.0706, 0.9645], ["O", 0.5554, 0.0472, 0.6688], ["O", 0.0086, 0.3086, 0.2647], ["Si", 0.7732, 0.6512, 0.2029], ["Hf", 0.4094, 0.1879, 0.6463], ["Hf", 0.2707, 0.9099, 0.7532], ["Hf", 0.6859, 0.1653, 0.9358], ["O", 0.6189, 0.99, 0.8902], ["O", 0.2015, 0.5206, 0.612], ["O", 0.6712, 0.834, 0.7287], ["Si", 0.9973, 0.014, 0.8389], ["O", 0.3104, 0.1544, 0.9935], ["Hf", 0.4564, 0.668, 0.7795], ["Si", 0.9068, 0.0237, 0.6424], ["O", 0.4502, 0.8681, 0.7566], ["O", 0.82, 0.2782, 0.9025], ["O", 0.2955, 0.7171, 0.847], ["O", 0.0895, 0.3161, 0.6639], ["N", 0.6752, 0.9207, 0.1793], ["O", 0.5002, 0.5014, 0.1861], ["O", 0.1465, 0.2815, 0.8992], ["O", 0.7194, 0.0906, 0.3388], ["Si", 0.1378, 0.4142, 0.9684], ["Hf", 0.1515, 0.6407, 0.7542], ["O", 0.4577, 0.7018, 0.3988], ["O", 0.8566, 0.7569, 0.2521], ["O", 0.5271, 0.9757, 0.3726], ["O", 0.474, 0.1681, 0.4877], ["Si", 0.1731, 0.3853, 0.5702], ["O", 0.0765, 0.1741, 0.4497], ["Hf", 0.9782, 0.295, 0.8073], ["Si", 0.6203, 0.3562, 0.575], ["O", 0.8169, 0.6535, 0.6272], ["O", 0.9695, 0.7891, 0.473], ["Si", 0.1032, 0.9479, 0.2437], ["O", 0.1148, 0.938, 0.8301], ["N", 0.2749, 0.1169, 0.7596], ["O", 0.9969, 0.7016, 0.7891], ["O", 0.7214, 0.8528, 0.4181], ["Si", 0.5775, 0.9364, 0.7575], ["O", 0.7605, 0.5934, 0.8311], ["N", 0.5129, 0.5102, 0.8459], ["Hf", 0.1289, 0.8582, 0.5056], ["O", 0.4106, 0.024, 0.1506], ["Si", 0.1094, 0.2757, 0.3595], ["O", 0.9951, 0.4062, 0.9842], ["O", 0.0178, 0.9898, 0.5634], ["O", 0.6589, 0.1514, 0.0954], ["O", 0.1714, 0.9559, 0.3636], ["O", 0.6975, 0.4658, 0.6229], ["Hf", 0.6496, 0.8426, 0.0238], ["Hf", 0.8267, 0.7022, 0.4492], ["Si", 0.4924, 0.3692, 0.8138], ["Hf", 0.9712, 0.4772, 0.282], ["O", 0.6811, 0.4327, 0.0191], ["Hf", 0.5331, 0.5411, 0.3519], ["N", 0.8958, 0.4383, 0.7569], ["O", 0.898, 0.9336, 0.7594], ["O", 0.5318, 0.731, 0.9345], ["O", 0.1934, 0.7189, 0.4006], ["O", 0.2386, 0.2632, 0.3043], ["O", 0.1654, 0.5113, 0.8724], ["Hf", 0.3132, 0.5185, 0.1808], ["O", 0.2107, 0.4134, 0.0861], ["Hf", 0.5569, 0.0905, 0.2259], ["N", 0.6782, 0.6426, 0.3186], ["N", 0.3485, 0.4918, 0.3726]]}, "structure_after_r2scan": {"lattice_angstrom": [[11.466, 0.122, -0.091], [0.122, 11.356, -0.016], [-0.091, -0.016, 11.461]], "sites_fractional": [["O", 0.2381, 0.9852, 0.5912], ["O", 0.5593, 0.3981, 0.4514], ["O", 0.8588, 0.5347, 0.1642], ["O", 0.3151, 0.9204, 0.9699], ["N", 0.2811, 0.697, 0.1804], ["O", 0.08, 0.8109, 0.2145], ["Si", 0.1628, 0.7054, 0.2601], ["Si", 0.7939, 0.5312, 0.6981], ["Hf", 0.3196, 0.6276, 0.4991], ["O", 0.8946, 0.5444, 0.4126], ["Hf", 0.3851, 0.3007, 0.3944], ["O", 0.8014, 0.8184, 0.9486], ["N", 0.9633, 0.0119, 0.2149], ["Si", 0.0161, 0.0517, 0.0865], ["Si", 0.2759, 0.2108, 0.8701], ["O", 0.6956, 0.2393, 0.5478], ["Hf", 0.8269, 0.458, 0.9424], ["O", 0.6982, 0.6694, 0.0832], ["O", 0.3804, 0.5769, 0.0267], ["O", 0.3609, 0.315, 0.8276], ["Hf", 0.6384, 0.0814, 0.4958], ["Hf", 0.5658, 0.8165, 0.3136], ["Hf", 0.3621, 0.7554, 0.039], ["O", 0.5005, 0.7838, 0.1446], ["N", 0.2772, 0.2775, 0.5557], ["N", 0.1601, 0.0231, 0.121], ["Hf", 0.137, 0.1337, 0.6068], ["O", 0.4431, 0.616, 0.6199], ["O", 0.1121, 0.5727, 0.2454], ["N", 0.515, 0.331, 0.6726], ["Hf", 0.8301, 0.7652, 0.7917], ["O", 0.5687, 0.2663, 0.8867], ["O", 0.4852, 0.2396, 0.2693], ["O", 0.7849, 0.025, 0.5808], ["Si", 0.2998, 0.0315, 0.0625], ["N", 0.2209, 0.7629, 0.6335], ["Hf", 0.56, 0.5567, 0.0237], ["N", 0.9792, 0.1265, 0.729], ["O", 0.1045, 0.3979, 0.4397], ["Hf", 0.8074, 0.9421, 0.2861], ["N", 0.9478, 0.0724, 0.9628], ["O", 0.5555, 0.0478, 0.6703], ["O", 0.011, 0.3066, 0.2617], ["Si", 0.7739, 0.6481, 0.2051], ["Hf", 0.4102, 0.1896, 0.6513], ["Hf", 0.2707, 0.9111, 0.7557], ["Hf", 0.6924, 0.1638, 0.9378], ["O", 0.619, 0.9909, 0.8917], ["O", 0.2005, 0.5202, 0.6099], ["O", 0.67, 0.8336, 0.7292], ["Si", 0.996, 0.0156, 0.8385], ["O", 0.3097, 0.1562, 0.995], ["Hf", 0.4572, 0.6694, 0.78], ["Si", 0.9064, 0.0236, 0.6421], ["O", 0.4505, 0.8712, 0.7605], ["O", 0.822, 0.2787, 0.9014], ["O", 0.2964, 0.7189, 0.846], ["O", 0.0871, 0.3175, 0.6614], ["N", 0.673, 0.919, 0.18], ["O", 0.5005, 0.5007, 0.1881], ["O", 0.1497, 0.284, 0.8948], ["O", 0.7161, 0.0904, 0.3389], ["Si", 0.1384, 0.4163, 0.9656], ["Hf", 0.1524, 0.6416, 0.7514], ["O", 0.4601, 0.702, 0.4016], ["O", 0.8554, 0.7551, 0.2534], ["O", 0.5261, 0.978, 0.3707], ["O", 0.4738, 0.1688, 0.4934], ["Si", 0.1714, 0.3848, 0.5696], ["O", 0.0769, 0.1719, 0.4483], ["Hf", 0.9789, 0.2963, 0.8045], ["Si", 0.6204, 0.3563, 0.5757], ["O", 0.8158, 0.6549, 0.6266], ["O", 0.9688, 0.7915, 0.4703], ["Si", 0.1019, 0.9503, 0.2428], ["O", 0.1145, 0.9398, 0.8306], ["N", 0.2752, 0.113, 0.76], ["O", 0.9981, 0.7034, 0.7855], ["O", 0.7203, 0.8535, 0.4172], ["Si", 0.577, 0.9377, 0.76], ["O", 0.758, 0.5957, 0.829], ["N", 0.5093, 0.5101, 0.8504], ["Hf", 0.1288, 0.8581, 0.5039], ["O", 0.4089, 0.0235, 0.1516], ["Si", 0.1107, 0.272, 0.3581], ["O", 0.9968, 0.4097, 0.9787], ["O", 0.0171, 0.99, 0.5646], ["O", 0.6596, 0.1519, 0.0949], ["O", 0.17, 0.9565, 0.3633], ["O", 0.6945, 0.469, 0.6208], ["Hf", 0.6492, 0.84, 0.0243], ["Hf", 0.8282, 0.7026, 0.4507], ["Si", 0.4953, 0.369, 0.8132], ["Hf", 0.9768, 0.477, 0.2849], ["O", 0.6825, 0.4338, 0.02], ["Hf", 0.535, 0.5401, 0.3527], ["N", 0.8925, 0.4389, 0.7563], ["O", 0.8976, 0.9346, 0.7599], ["O", 0.5305, 0.7293, 0.9372], ["O", 0.1948, 0.7195, 0.3995], ["O", 0.2398, 0.2602, 0.306], ["O", 0.1677, 0.5127, 0.8706], ["Hf", 0.3134, 0.5182, 0.1802], ["O", 0.2109, 0.4138, 0.084], ["Hf", 0.5568, 0.0907, 0.2231], ["N", 0.6783, 0.6411, 0.3182], ["N", 0.3507, 0.4919, 0.3729]]}, "run_times": ["r²SCAN and HSE06 on the channel's crystal in our DFT code (8 atoms): 322 s on 16 vCPUs (Intel Xeon).", "melt, quench and vibrations of the glass with PET-MAD, 6 runs (107 atoms): 1,753 to 2,466 s each on 4 vCPUs (AMD EPYC).", "r²SCAN relaxation of the glass in our DFT code, 6 runs (107 atoms): 233 to 1,098 s each on 16 vCPUs (Intel Xeon).", "levels of the glass in our DFT code, once with HSE06 and twice with dielectric-dependent PBE0, 6 runs (107 atoms): 593 to 858 s each on 16 vCPUs (Intel Xeon).", "melt and quench of the insulator on the channel with PET-MAD, 10 runs (248 atoms): 673 to 1,299 s each on 16 vCPUs (AMD EPYC, Intel Xeon).", "r²SCAN relaxation of the stack in our DFT code, 10 runs (248 atoms): 356 to 1,072 s each on 16 vCPUs (AMD EPYC, Intel Xeon)."]}